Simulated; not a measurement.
{"formula": "CoNiZn2", "space_group": "P4/mmm", "property": "plasma frequency and Fermi velocity", "method": {"name": "r²SCAN", "program": "The DFT code and BoltzTraP2 26.3.1", "known_error": "In our tests on 28 metals, its plasma frequencies missed the measured ones by 13% in the median and were mostly too high, most of all in the magnets Fe and FeSn, at 1.7 and 2.6 times the measured."}, "notes": ["BoltzTraP2 interpolated the bands from 360 irreducible k-points. The sums over the Fermi surface are at 300 K, without spin–orbit coupling. The plasma frequency is Drude's, unscreened. All electrons are taken to have one mean free path λ, which isn't calculated. Correlations that make electrons heavier are left out.", "These are the figures of the magnetic order that is given, and can change much with that order.", "The remaining notes are on the crystal's structure and ground state.", "r²SCAN puts the magnetic metals Cr, Fe and Co too low in energy beside many of their compounds, so one that has been made can seem unstable, most of all where that element is among its competing phases.", "r²SCAN can give a metal moments that are too large, or that the real one lacks, and can choose the wrong order."], "caution": "The crystal's structure or ground state is in some doubt; see the notes after the results.", "values": {"plasma_frequency_eV": 5.72, "rms_fermi_velocity_1e5_m_per_s": 7.13, "resistivity_times_mean_free_path_1e-16_ohm_m2": 12.0, "lowest_plasma_frequency_eV": 5.25, "highest_plasma_frequency_eV": 6.56, "resistivity_times_mean_free_path_along_best_axis_1e-16_ohm_m2": 10.3, "resistivity_times_mean_free_path_along_worst_axis_1e-16_ohm_m2": 13.1, "spin_polarisation_of_current_percent": 54}, "structure": {"cell": {"a": 2.686, "c": 6.583}, "sites": [["Co", "1a", 0, 0, 0], ["Ni", "1b", 0, 0, 0.5], ["Zn", "2h", 0.5, 0.5, 0.2581]], "relaxed_in": "r²SCAN", "starting_structure": "a calculated one from the Alexandria database"}, "ground_state": {"method": "r²SCAN", "program": "dft", "energy_above_hull_meV_per_atom": 45, "magnetic_order": "ferromagnetic"}, "notes_on_the_results": {"notes": ["The plasma frequency is 5.25 eV in the ab plane and 6.56 along c, with a root mean square of 5.72.", "The resistivity times λ is 13.1 × 10⁻¹⁶ Ω m² in the ab plane and 10.3 along c, with a harmonic mean of 12.0.", "The mean plasma frequency is 5.02 eV for the majority spin and 2.73 eV for the minority spin, which add in squares. In these sums the two spins have 0.12 and 0.17 states per eV and atom, with root-mean-square velocities of 9.59 and 4.51 × 10⁵ m/s. With one relaxation time, the current's spin polarisation is 54%, in favour of the majority spin.", "The remaining notes are on the crystal's structure and ground state.", "The crystal's relaxation moved far from the starting structure."]}, "run_times": {"this_property": ["r²SCAN single point with band energies, 3 runs (4 atoms, 4,704 k-points, spin-polarised): from 12 s (bands at 360 k-points) to 22 s (bands at 320 k-points) on 16 vCPUs, summing to 54 s.", "BoltzTraP2, band interpolation and Boltzmann transport, 2 runs (4 atoms, 10 bands): 14 s (147 irreducible k-points) and 15 s (360 irreducible k-points) on 4 vCPUs (Intel Xeon).", "Together these used 16 vCPU-minutes."]}}